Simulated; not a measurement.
{"formula": "Y3WB7", "space_group": "Cmcm", "property": "core-level shift in X-ray photoemission", "of": {"line": "B 1s", "reference": "ZrB₂, in space group 191"}, "method": {"name": "r²SCAN without spin–orbit coupling, with a core electron lifted to the Fermi level on one atom in a supercell of 66 atoms, and the valence electrons relaxed (ΔSCF). Our own script subtracts the reference crystal's result", "program": "VASP 6.6.1", "known_error": "In our tests on 43 lines of metals it missed the measured shifts by 0.3 eV on average, and Pd's and Pt's in intermetallics were about 0.6 too high."}, "notes": ["The sites of B are numbered as the structure lists them, and a value without a site is the mean over its atoms.", "A positive shift is a higher binding energy than the reference's. The initial-state part is from the level's depth in the ground state, and the screening part is positive where the hole is screened less well than in the reference. Satellites, vibrations and surfaces are left out.", "The level's depth is from the crystal's own cell, and the screening part from two runs of the supercell with the same settings, with the hole and without. There the hole's atom is a species of its own, and the others may have softer PAW files.", "The reference was calculated at its measured structure."], "structure": {"cell": {"a": 3.468, "b": 15.999, "c": 9.483}, "sites": [["Y", "4c", 0, 0.2436, 0.25], ["Y", "8f", 0, 0.1066, 0.5602], ["W", "4c", 0, 0.0536, 0.25], ["B", "4c", 0, 0.4563, 0.25], ["B", "8f", 0, 0.2724, 0.5337], ["B", "8f", 0, 0.3655, 0.6473], ["B", "8f", 0, 0.4802, 0.5924]], "relaxed_in": "r²SCAN", "starting_structure": "a measured one from the Crystallography Open Database"}, "values": {"binding_energy_from_the_fermi_level_eV": 187.25, "binding_energy_shift_eV": -0.65, "initial_state_part_eV": -0.48, "screening_part_eV": -0.17, "binding_energy_from_the_fermi_level_by_site_eV": {"B1": 186.94, "B2": 187.03, "B3": 187.43, "B4": 187.45}, "binding_energy_shift_by_site_eV": {"B1": -0.96, "B2": -0.87, "B3": -0.47, "B4": -0.45}, "initial_state_part_by_site_eV": {"B1": -0.69, "B2": -0.64, "B3": -0.33, "B4": -0.35}, "screening_part_by_site_eV": {"B1": -0.27, "B2": -0.24, "B3": -0.14, "B4": -0.1}, "counted_from": "the Fermi level", "reference_counted_from": "the Fermi level"}, "ground_state": {"method": "r²SCAN", "program": "our DFT code", "energy_above_hull_meV_per_atom": 0, "magnetic_order": "none"}, "run_times": {"this_property": ["VASP, r²SCAN ground state with its core levels, 2 runs: 29 s (3 atoms, 8,379 k-points) and 7.3 min (22 atoms, 432 k-points) on 16 vCPUs (AMD EPYC).", "VASP, r²SCAN ΔSCF core-level binding energy from a ground state and a core-hole run, 5 runs: from 8.4 min to 14 min (both of those: 66 atoms, 36 k-points) on 16 vCPUs (AMD EPYC), summing to 57 min.", "Together these used 17 vCPU-hours.", "Its runs, timed or not, include those on its reference."]}}